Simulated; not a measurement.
{"formula": "BaLa2Cr2TiO9", "space_group": "Cmmm", "property": "Bader charges", "method": {"name": "r²SCAN+U (U = 1 eV on Cr and 1.4 eV on Ti), with Bader's analysis of the density", "program": "our DFT code", "known_error": "In our tests on over 100 crystals, our DFT code's and VASP's mean charges of an element differed by 0.01 e in the median, and by about 0.3 e at most, in perchlorates, where our DFT code's match a calculation with all the electrons."}, "notes": ["A Bader charge is not an oxidation state: in a salt it's usually smaller, and in an alloy it also counts how the atoms share the space.", "Our own script averages the atoms' charges, and gives any maximum of the density on a bond between two like atoms of a non-metal or metalloid to those atoms.", "The remaining notes are on the crystal's structure and ground state.", "In our tests on oxides, the gap in r²SCAN with a U missed measured ones by 0.5 eV on average, and was about as often too wide as too narrow.", "r²SCAN+U can choose the wrong magnetic order, or give one to a crystal that really has none."], "structure": {"cell": {"a": 5.571, "b": 16.546, "c": 3.916}, "sites": [["Ba", "2a", 0, 0, 0], ["La", "4i", 0, 0.329, 0], ["Cr", "4j", 0, 0.1672, 0.5], ["Ti", "2c", 0.5, 0, 0.5], ["O", "2b", 0.5, 0, 0], ["O", "4f", 0.25, 0.25, 0.5], ["O", "4i", 0, 0.1738, 0], ["O", "8q", 0.2375, 0.4135, 0.5]], "relaxed_in": "r²SCAN+U (U = 1 eV on Cr and 1.4 eV on Ti)", "starting_structure": "a calculated one from the Materials Project"}, "values": {"mean_charges_e": {"Ba": 1.56, "La": 2.17, "Cr": 1.87, "Ti": 2.36, "O": -1.33}, "mean_basin_volumes_Å3": {"Ba": 20.1, "La": 17.6, "Cr": 7.2, "Ti": 6.6, "O": 11.6}}, "ground_state": {"method": "r²SCAN+U", "program": "our DFT code", "energy_above_hull_meV_per_atom": 19, "magnetic_order": "antiferromagnetic"}, "run_times": {"this_property": ["Our DFT code, r²SCAN+U single point with Bader charges (30 atoms, 120 k-points, spin-polarised): 30 s on 16 vCPUs (AMD EPYC)."]}}